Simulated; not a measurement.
{"formula": "LaNpBr6", "space_group": "P-6", "property": "relaxed structure and formation energy", "method": {"name": "r²SCAN+rVV10", "program": "dft", "known_error": "On compounds of Pa to Cm in our tests, with or without rVV10, it missed over 50 measured formation enthalpies by 0.07 to 0.08 eV per atom and 147 volumes by 2.2% on average."}, "notes": ["A learned potential took the relaxation's first steps, and DFT finished it. No distortion of lower symmetry was looked for, except any that an order of spins or orbitals brings, so the crystal may be unstable against one.", "The values with spin–orbit coupling rest on a further run, with no atom moved and the spins started along c. All the others leave it out. With Pa to Cm we haven't tested the coupling's effect on the formation energy against measurement, and it can differ much between functionals and between programs.", "The hull is built from a list of measured and predicted phases of these elements, in the same method. Most of those were relaxed by a learned potential and then loosely by DFT, which in a few left the potential's cell as it was.", "In our tests the cohesive energies of Th to Cm missed by up to 1 eV per atom.", "A label such as Br1 counts that element's sites, in the structure's order.", "Our list of phases has no other structure of this formula, so none was compared.", "A partly filled 5f shell has several states in r²SCAN, and a calculation can end in one that is up to 0.1 eV per atom above the lowest, with another gap and another ranking of the magnetic orders.", "The moments on neptunium are the spins alone, without the orbital moment, which opposes the spin and is usually as large or larger. The real moments on neptunium, and their order, may be quite different, or they may vanish.", "Neptunium has no stable isotope, so this crystal is radioactive.", "Its gap is called direct or indirect in the zone of the magnetic cell, which is twice as large as the crystal's primitive cell and folds its bands. r²SCAN puts the filled 5f levels of neptunium too high and the empty ones too low, so the real gap may be much wider than r²SCAN's, as it was by 1.5 to 2 eV in our tests of three dioxides.", "With spin–orbit coupling a gap in r²SCAN+rVV10 is usually too narrow, so it needn't be nearer the real one than the gap without.", "r²SCAN+rVV10 can choose the wrong magnetic order, or give one to a crystal that really has none."], "structure": {"cell": {"a": 7.907, "c": 4.48}, "sites": [["La", "1a", 0, 0, 0], ["Np", "1d", "1/3", "2/3", 0.5], ["Br", "3j", 0.0538, 0.4224, 0], ["Br", "3k", 0.2847, 0.2509, 0.5]], "relaxed_in": "r²SCAN+rVV10", "before_relaxation": {"source": "a calculated one from the Open Quantum Materials Database", "space_group": "P-6", "cell": {"a": 7.987, "c": 4.491}, "sites": [["La", "1a", 0, 0, 0], ["Np", "1d", "1/3", "2/3", 0.5], ["Br", "3j", 0.0568, 0.4238, 0], ["Br", "3k", 0.2822, 0.2512, 0.5]]}}, "values": {"formation_energy_eV_per_atom": -2.1, "energy_above_hull_meV_per_atom": 27, "cohesive_energy_eV_per_atom": 4.35, "band_gap_eV": 1.49, "gap_is_direct": true, "least_direct_gap_eV": 1.49, "density_g_per_cm3": 5.86, "volume_Å3_per_atom": 30.32, "magnetic_order": "antiferromagnetic", "kind_of_order_is_decided_in_this_method": true, "net_moment_μB_per_formula_unit": 0.0, "formation_energy_with_spin_orbit_eV_per_atom": -2.062, "band_gap_with_spin_orbit_eV": 1.05, "dimensions_of_bonding": 3, "is_polar": false, "nearest_neighbours_Å": {"Np–Br": 3.06, "La–Br": 3.09}, "neighbours": {"La": "9 Br (6 at 3.09 and 3 at 3.15 Å) [LaBr₉ tricapped trigonal prism]", "Np": "9 Br (6 at 3.06 and 3 at 3.11 Å) [NpBr₉ tricapped trigonal prism]", "Br1": "2 Np at 3.06 Å and 1 La at 3.15 Å", "Br2": "2 La at 3.09 Å and 1 Np at 3.11 Å"}, "lowest_mixture_of_other_formulas": [{"formula": "LaBr3", "space_group": "P6_3/m", "share_of_atoms": 0.5, "formation_energy_eV_per_atom": -2.301, "structure_is_from": "the Materials Project"}, {"formula": "NpBr3", "space_group": "P6_3/m", "share_of_atoms": 0.5, "formation_energy_eV_per_atom": -1.952, "structure_is_from": "the Materials Project"}], "energy_above_that_mixture_meV_per_atom": 27}, "notes_on_the_results": {"notes": ["The lowest orders that were compared lie within 1 meV per magnetic atom of each other, so in this method the crystal would order only below about 10 K, if at all, unless other pairs of spins couple more strongly.", "Through its 9 Br, La shares faces with 2 La, and edges with 6 Np. Through its 9 Br, Np shares faces with 2 Np, and edges with 6 La.", "The formation energy is relative to double hcp La, α-Np and solid Br₂."]}, "run_times": {"relaxation_and_ground_state": ["The learned potential PET-OMat, first guess at the structure, which DFT may not use (8 atoms): 8 s on 4 vCPUs (Intel Xeon).", "r²SCAN+rVV10 single point, 7 runs (spin-polarised): from 32 s (8 atoms, 45 k-points, light settings) to 2.2 min (8 atoms, 45 k-points) on 4 vCPUs (Intel Xeon), summing to 7.7 min.", "r²SCAN+rVV10 single point, 4 runs (spin-polarised): from 38 s (16 atoms, 48 k-points, light settings) to 6.3 min (16 atoms, 180 k-points) on 16 vCPUs (Intel Xeon), summing to 9.4 min.", "r²SCAN+rVV10 relaxation (8 atoms, 45 k-points, spin-polarised, 7 steps): 52 s on 16 vCPUs (AMD EPYC).", "r²SCAN+rVV10 single point with band energies, 3 runs (16 atoms, spin-polarised): from 88 s (16 k-points, bands at 10 k-points) to 6.6 min (180 k-points, bands at 96 k-points) on 16 vCPUs (Intel Xeon), summing to 14 min.", "r²SCAN+rVV10+SOC single point with band energies, 2 runs (16 atoms, 16 k-points): 3.1 min (bands at 10 k-points) and 23 min (with a search for the band edges over many further k-points) on 16 vCPUs (Intel Xeon).", "Together these used 14 vCPU-hours."]}}